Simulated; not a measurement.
{"series": "on several surfaces: first MoCl₅ binds at X–H and loses Cl as HCl; and in this step the grafted group loses Cl as HCl to another X–H", "what_changes": "the surface", "about": "These values are gathered from the members' own records, and the series may have further members that aren't given here. A pair of members is compared in the methods that have both. The methods disagree on it if two put it in opposite orders, each by more than any stated margin, and it's otherwise too close to tell if one is within that margin. Signs are counted likewise. A percentage is null where the mean size is within the margin. Agreement between methods doesn't show that they're right.", "quantities": [{"quantity": "the barrier from the lowest earlier minimum on the surface to the saddle, in eV", "methods_and_checks": [{"for": ["amorphous SiO₂ with 4.1 OH per nm²"], "about": "Plane-wave PAW DFT on slabs in the DFT code, with no zero-point terms. A learned potential proposed the structures, r²SCAN+rVV10 converged them, and any other method is a single point on those. This sort of step missed our check against measurements. Against 4 measured apparent activation energies, of silanes with silica's OH and of water with Al–CH₃, with zero-point terms added, r²SCAN+rVV10 was off by 0.27 eV on average (31% of their mean size), and too low in 2. On the same structures the error was 0.26 eV (30%) in HSE06-D3(BJ), 0.28 eV (33%) in rev-vdW-DF2, 0.48 eV (56%) in RPBE. Of 5 differences over 0.3 eV between those cases, r²SCAN+rVV10 had the right sign in 3, and was off by 0.45 eV (55%) on average. One reference was measured in supercritical CO₂, and one is our slope through two measured rates. No barrier of a metal precursor, or on a nitride, was checked. As a rough test of energies, one molecule's ligand exchanges in r²SCAN+rVV10 released this share of a whole cycle's measured heat, which includes the film's condensation: 72% for Al₂O₃. RPBE has no dispersion term, so can put a state that dispersion binds, as it does a large adsorbed molecule, far too high. The methods' agreement is therefore also counted without it. A value “on a cluster” is a hybrid's on the slab, corrected to the named method on a cluster that is cut from it, and so isn't independent of that hybrid's."}, {"for": ["hydroxylated α-Al₂O₃(0001), with 15.3 bridging OH per nm²"], "about": "Plane-wave PAW DFT on slabs in the DFT code, with no zero-point terms. A learned potential proposed the structures, r²SCAN+rVV10 converged them, and any other method is a single point on those. This sort of step missed our check against measurements. Against 4 measured apparent activation energies, of silanes with silica's OH and of water with Al–CH₃, with zero-point terms added, r²SCAN+rVV10 was off by 0.27 eV on average (31% of their mean size), and too low in 2. On the same structures the error was 0.26 eV (30%) in HSE06-D3(BJ), 0.28 eV (33%) in rev-vdW-DF2, 0.48 eV (56%) in RPBE. Of 5 differences over 0.3 eV between those cases, r²SCAN+rVV10 had the right sign in 3, and was off by 0.45 eV (55%) on average. One reference was measured in supercritical CO₂, and one is our slope through two measured rates. No barrier of a metal precursor, or on a nitride, was checked. As a rough test of energies, one molecule's ligand exchanges in r²SCAN+rVV10 released this share of a whole cycle's measured heat, which includes the film's condensation: 72% for Al₂O₃. RPBE has no dispersion term, so can put a state that dispersion binds, as it does a large adsorbed molecule, far too high. The methods' agreement is therefore also counted without it."}], "members": [{"member": "amorphous SiO₂ with 4.1 OH per nm²", "note": "Its own record lists a doubt. Its first exchange was kept to paired silanols, and so may be at another site than that exchange's own record has. Its path starts with a bond already parted, so its barrier may be only a later part's. It lies at whichever site of one amorphous patch its own search chose, so a difference from another member can be that of their sites.", "r²SCAN+rVV10": 0.55, "CCSD(T) on a cluster": 0.69, "HSE06-D3(BJ)": 0.61, "rev-vdW-DF2": 0.53, "RPBE": 0.71, "ωB97M-V on a cluster": 0.67}, {"member": "hydroxylated α-Al₂O₃(0001), with 15.3 bridging OH per nm²", "note": "Its own record lists a doubt.", "r²SCAN+rVV10": 0.89, "HSE06-D3(BJ)": 1.1, "rev-vdW-DF2": 0.85, "RPBE": 1.28}], "agreement": {"margin": 0.03, "all methods but CCSD(T) on a cluster and RPBE and ωB97M-V on a cluster": {"on_each_member's_sign": {"agree": 2, "disagree": 0}, "on_each_pair's_order": {"agree": 1, "disagree": 0}}, "all methods": {"on_each_member's_sign": {"agree": 2, "disagree": 0}, "on_each_pair's_order": {"agree": 1, "disagree": 0}}, "HSE06-D3(BJ) against r²SCAN+rVV10": {"on_each_member's_sign": {"agree": 2, "disagree": 0}, "on_each_pair's_order": {"agree": 1, "disagree": 0}, "mean_difference": 0.135, "mean_absolute_difference_as_percent_of_the_mean_size": 18.8, "mean_absolute_difference_in_changes_between_members_as_percent_of_their_mean_size": 44.1}, "rev-vdW-DF2 against r²SCAN+rVV10": {"on_each_member's_sign": {"agree": 2, "disagree": 0}, "on_each_pair's_order": {"agree": 1, "disagree": 0}, "mean_difference": -0.03, "mean_absolute_difference_as_percent_of_the_mean_size": 4.2, "mean_absolute_difference_in_changes_between_members_as_percent_of_their_mean_size": 5.9}, "RPBE against r²SCAN+rVV10": {"on_each_member's_sign": {"agree": 2, "disagree": 0}, "on_each_pair's_order": {"agree": 1, "disagree": 0}, "mean_difference": 0.275, "mean_absolute_difference_as_percent_of_the_mean_size": 38.2, "mean_absolute_difference_in_changes_between_members_as_percent_of_their_mean_size": 67.6}}}, {"quantity": "the largest rise on the whole way from the reactants to the products, any desorption included, in eV", "methods_and_checks": [{"for": ["amorphous SiO₂ with 4.1 OH per nm²"], "about": "Plane-wave PAW DFT on slabs in the DFT code, with no zero-point terms. A learned potential proposed the structures, r²SCAN+rVV10 converged them, and any other method is a single point on those. This sort of step missed our check against measurements. Against 4 measured apparent activation energies, of silanes with silica's OH and of water with Al–CH₃, with zero-point terms added, r²SCAN+rVV10 was off by 0.27 eV on average (31% of their mean size), and too low in 2. On the same structures the error was 0.26 eV (30%) in HSE06-D3(BJ), 0.28 eV (33%) in rev-vdW-DF2, 0.48 eV (56%) in RPBE. Of 5 differences over 0.3 eV between those cases, r²SCAN+rVV10 had the right sign in 3, and was off by 0.45 eV (55%) on average. One reference was measured in supercritical CO₂, and one is our slope through two measured rates. No barrier of a metal precursor, or on a nitride, was checked. As a rough test of energies, one molecule's ligand exchanges in r²SCAN+rVV10 released this share of a whole cycle's measured heat, which includes the film's condensation: 72% for Al₂O₃. RPBE has no dispersion term, so can put a state that dispersion binds, as it does a large adsorbed molecule, far too high. The methods' agreement is therefore also counted without it. A value “on a cluster” is a hybrid's on the slab, corrected to the named method on a cluster that is cut from it, and so isn't independent of that hybrid's."}, {"for": ["hydroxylated α-Al₂O₃(0001), with 15.3 bridging OH per nm²"], "about": "Plane-wave PAW DFT on slabs in the DFT code, with no zero-point terms. A learned potential proposed the structures, r²SCAN+rVV10 converged them, and any other method is a single point on those. This sort of step missed our check against measurements. Against 4 measured apparent activation energies, of silanes with silica's OH and of water with Al–CH₃, with zero-point terms added, r²SCAN+rVV10 was off by 0.27 eV on average (31% of their mean size), and too low in 2. On the same structures the error was 0.26 eV (30%) in HSE06-D3(BJ), 0.28 eV (33%) in rev-vdW-DF2, 0.48 eV (56%) in RPBE. Of 5 differences over 0.3 eV between those cases, r²SCAN+rVV10 had the right sign in 3, and was off by 0.45 eV (55%) on average. One reference was measured in supercritical CO₂, and one is our slope through two measured rates. No barrier of a metal precursor, or on a nitride, was checked. As a rough test of energies, one molecule's ligand exchanges in r²SCAN+rVV10 released this share of a whole cycle's measured heat, which includes the film's condensation: 72% for Al₂O₃. RPBE has no dispersion term, so can put a state that dispersion binds, as it does a large adsorbed molecule, far too high. The methods' agreement is therefore also counted without it."}], "members": [{"member": "amorphous SiO₂ with 4.1 OH per nm²", "note": "Its own record lists a doubt. Its first exchange was kept to paired silanols, and so may be at another site than that exchange's own record has. Its path starts with a bond already parted, so its barrier may be only a later part's. It lies at whichever site of one amorphous patch its own search chose, so a difference from another member can be that of their sites.", "r²SCAN+rVV10": 0.97, "CCSD(T) on a cluster": 0.84, "HSE06-D3(BJ)": 0.85, "rev-vdW-DF2": 0.89, "RPBE": 0.71, "ωB97M-V on a cluster": 0.84}, {"member": "hydroxylated α-Al₂O₃(0001), with 15.3 bridging OH per nm²", "note": "Its own record lists a doubt.", "r²SCAN+rVV10": 0.89, "HSE06-D3(BJ)": 1.1, "rev-vdW-DF2": 0.85, "RPBE": 1.28}], "agreement": {"margin": 0.03, "all methods but CCSD(T) on a cluster and RPBE and ωB97M-V on a cluster": {"on_each_member's_sign": {"agree": 2, "disagree": 0}, "on_each_pair's_order": {"agree": 0, "disagree": 1}}, "all methods": {"on_each_member's_sign": {"agree": 2, "disagree": 0}, "on_each_pair's_order": {"agree": 0, "disagree": 1}}, "HSE06-D3(BJ) against r²SCAN+rVV10": {"on_each_member's_sign": {"agree": 2, "disagree": 0}, "on_each_pair's_order": {"agree": 0, "disagree": 1}, "mean_difference": 0.045, "mean_absolute_difference_as_percent_of_the_mean_size": 17.7, "mean_absolute_difference_in_changes_between_members_as_percent_of_their_mean_size": 412.5}, "rev-vdW-DF2 against r²SCAN+rVV10": {"on_each_member's_sign": {"agree": 2, "disagree": 0}, "on_each_pair's_order": {"agree": 1, "disagree": 0}, "mean_difference": -0.06, "mean_absolute_difference_as_percent_of_the_mean_size": 6.5, "mean_absolute_difference_in_changes_between_members_as_percent_of_their_mean_size": 50.0}, "RPBE against r²SCAN+rVV10": {"on_each_member's_sign": {"agree": 2, "disagree": 0}, "on_each_pair's_order": {"agree": 0, "disagree": 1}, "mean_difference": 0.065, "mean_absolute_difference_as_percent_of_the_mean_size": 34.9, "mean_absolute_difference_in_changes_between_members_as_percent_of_their_mean_size": 812.5}}}, {"quantity": "the reaction energy, in eV", "methods_and_checks": [{"for": ["amorphous SiO₂ with 4.1 OH per nm²"], "about": "Plane-wave PAW DFT on slabs in the DFT code, with no zero-point terms. A learned potential proposed the structures, r²SCAN+rVV10 converged them, and any other method is a single point on those. This sort of step missed our check against measurements. Against 4 measured apparent activation energies, of silanes with silica's OH and of water with Al–CH₃, with zero-point terms added, r²SCAN+rVV10 was off by 0.27 eV on average (31% of their mean size), and too low in 2. On the same structures the error was 0.26 eV (30%) in HSE06-D3(BJ), 0.28 eV (33%) in rev-vdW-DF2, 0.48 eV (56%) in RPBE. Of 5 differences over 0.3 eV between those cases, r²SCAN+rVV10 had the right sign in 3, and was off by 0.45 eV (55%) on average. One reference was measured in supercritical CO₂, and one is our slope through two measured rates. No barrier of a metal precursor, or on a nitride, was checked. As a rough test of energies, one molecule's ligand exchanges in r²SCAN+rVV10 released this share of a whole cycle's measured heat, which includes the film's condensation: 72% for Al₂O₃. RPBE has no dispersion term, so can put a state that dispersion binds, as it does a large adsorbed molecule, far too high. The methods' agreement is therefore also counted without it. A value “on a cluster” is a hybrid's on the slab, corrected to the named method on a cluster that is cut from it, and so isn't independent of that hybrid's."}, {"for": ["hydroxylated α-Al₂O₃(0001), with 15.3 bridging OH per nm²"], "about": "Plane-wave PAW DFT on slabs in the DFT code, with no zero-point terms. A learned potential proposed the structures, r²SCAN+rVV10 converged them, and any other method is a single point on those. This sort of step missed our check against measurements. Against 4 measured apparent activation energies, of silanes with silica's OH and of water with Al–CH₃, with zero-point terms added, r²SCAN+rVV10 was off by 0.27 eV on average (31% of their mean size), and too low in 2. On the same structures the error was 0.26 eV (30%) in HSE06-D3(BJ), 0.28 eV (33%) in rev-vdW-DF2, 0.48 eV (56%) in RPBE. Of 5 differences over 0.3 eV between those cases, r²SCAN+rVV10 had the right sign in 3, and was off by 0.45 eV (55%) on average. One reference was measured in supercritical CO₂, and one is our slope through two measured rates. No barrier of a metal precursor, or on a nitride, was checked. As a rough test of energies, one molecule's ligand exchanges in r²SCAN+rVV10 released this share of a whole cycle's measured heat, which includes the film's condensation: 72% for Al₂O₃. RPBE has no dispersion term, so can put a state that dispersion binds, as it does a large adsorbed molecule, far too high. The methods' agreement is therefore also counted without it."}], "members": [{"member": "amorphous SiO₂ with 4.1 OH per nm²", "note": "Its own record lists a doubt. Its first exchange was kept to paired silanols, and so may be at another site than that exchange's own record has. Its path starts with a bond already parted, so its barrier may be only a later part's. It lies at whichever site of one amorphous patch its own search chose, so a difference from another member can be that of their sites.", "r²SCAN+rVV10": 0.97, "CCSD(T) on a cluster": 0.84, "HSE06-D3(BJ)": 0.85, "rev-vdW-DF2": 0.89, "RPBE": 0.47, "ωB97M-V on a cluster": 0.84}, {"member": "hydroxylated α-Al₂O₃(0001), with 15.3 bridging OH per nm²", "note": "Its own record lists a doubt.", "r²SCAN+rVV10": 0.37, "HSE06-D3(BJ)": 0.56, "rev-vdW-DF2": 0.33, "RPBE": 0.36}], "agreement": {"margin": 0.03, "all methods but CCSD(T) on a cluster and RPBE and ωB97M-V on a cluster": {"on_each_member's_sign": {"agree": 2, "disagree": 0}, "on_each_pair's_order": {"agree": 1, "disagree": 0}}, "all methods": {"on_each_member's_sign": {"agree": 2, "disagree": 0}, "on_each_pair's_order": {"agree": 1, "disagree": 0}}, "HSE06-D3(BJ) against r²SCAN+rVV10": {"on_each_member's_sign": {"agree": 2, "disagree": 0}, "on_each_pair's_order": {"agree": 1, "disagree": 0}, "mean_difference": 0.035, "mean_absolute_difference_as_percent_of_the_mean_size": 23.1, "mean_absolute_difference_in_changes_between_members_as_percent_of_their_mean_size": 51.7}, "rev-vdW-DF2 against r²SCAN+rVV10": {"on_each_member's_sign": {"agree": 2, "disagree": 0}, "on_each_pair's_order": {"agree": 1, "disagree": 0}, "mean_difference": -0.06, "mean_absolute_difference_as_percent_of_the_mean_size": 9.0, "mean_absolute_difference_in_changes_between_members_as_percent_of_their_mean_size": 6.7}, "RPBE against r²SCAN+rVV10": {"on_each_member's_sign": {"agree": 2, "disagree": 0}, "on_each_pair's_order": {"agree": 1, "disagree": 0}, "mean_difference": -0.255, "mean_absolute_difference_as_percent_of_the_mean_size": 38.1, "mean_absolute_difference_in_changes_between_members_as_percent_of_their_mean_size": 81.7}}}]}